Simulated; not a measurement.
{"formula": "CuCr4O12", "space_group": "C2", "property": "magnetic moments under pressure", "method": {"name": "r²SCAN+U (U = 1 eV on Cr), from cells of slightly less and more volume with the shape and atoms relaxed, at 0 K", "program": "dft", "known_error": "In our tests of r²SCAN on three strongly magnetic metals, the net moment's fall with pressure was within 12% of the measured one in two of them, but three times too small in YFe₂, and in 29 crystals whose d ln m/d ln V was 1 or more, another meta-GGA found no magnetic order in half, and typically differed by a factor of two in the rest."}, "notes": ["The remaining notes are on the crystal's structure and ground state.", "r²SCAN binds monovalent Cu in oxides too weakly against divalent Cu and the metal, by about 0.1 eV for each Cu atom in our test against measurement. So it makes Cu₂O unstable against CuO and Cu, though the real one is stable.", "r²SCAN+U can choose the wrong magnetic order, or give one to a crystal that really has none."], "caution": "The crystal's structure or ground state is in some doubt; see the notes after the results.", "values": {"log_moment_slope_with_log_volume": -0.48, "hydrostatic_bulk_modulus_GPa": 33.2}, "structure": {"cell": {"a": 9.85, "b": 8.849, "c": 5.669, "beta": 109.25}, "sites": [["Cu", "2a", 0, 0.005, 0], ["Cr", "4c", 0.2045, 0.4965, 0.4932], ["Cr", "4c", 0.2064, 0.6859, 0.9839], ["O", "4c", 0.1223, 0.1754, 0.9444], ["O", "4c", 0.1248, 0.9945, 0.3775], ["O", "4c", 0.1346, 0.5806, 0.7042], ["O", "4c", 0.1425, 0.8563, 0.9466], ["O", "4c", 0.1493, 0.3288, 0.4512], ["O", "4c", 0.1516, 0.5915, 0.2114]], "relaxed_in": "r²SCAN+U (U = 1 eV on Cr)", "starting_structure": "a calculated one from the Alexandria database"}, "ground_state": {"method": "r²SCAN+U", "program": "dft", "energy_above_hull_meV_per_atom": 93, "magnetic_order": "ferrimagnetic"}, "notes_on_the_results": {"notes": ["With 2% less and more volume (steps of 0.02 in ln V), and the shape and atoms relaxed, in the same magnetic order, the pressure changes by +0.70 and −0.62 GPa, which is a bulk modulus of 33.2 GPa. Each 1% of volume changes a by 0.30%, b by 0.55% and c by 0.17%, and the angles too.", "The integral of the spin density's size, which is 0.18 μB per atom, changes by +0.87% when squeezed and by −1.07% when stretched, so d ln m/d ln V is −0.48. The net moment doesn't change.", "The remaining notes are on the crystal's structure and ground state.", "The crystal comes out as a metal with its U, which suits insulators: a U favours moments, and an order of charges or orbitals that would open a gap can be missed."]}, "run_times": {"this_property": ["r²SCAN+U relaxation in a fixed cell, 9 runs (17 atoms, 405 k-points, spin-polarised): from 1.7 min (2 steps) to 3.1 min (6 steps) on 16 vCPUs (AMD EPYC), summing to 22 min."]}}